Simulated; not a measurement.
{"reaction": "Zn(iPr)2 → Zn(iPr) + iPr", "what": "Loss of iPr from diisopropylzinc as a radical, in the gas", "ligands": {"iPr": "isopropyl"}, "about": "Each species is calculated as one uncharged molecule in vacuum, in its lowest form found, whatever its form in a real solid, liquid or vapour. Molecules are chosen to fill series, and some have never been made.", "series": ["Loss of iPr from M(iPr)2 as a radical, in the gas", "Loss of X from ZnX2 as a radical, in the gas", "Loss of iPr from Zn(iPr)Z as a radical, in the gas"], "method": {"program": "The DFT code, in Gaussian basis sets, with all electrons and scalar relativity (X2C).", "structures": "Shapes, conformers and spins were searched with the learned potential OrbMol-v2. The lowest few of each spin were then relaxed in PBE0-D3(BJ), which also gave the harmonic vibrations. That used x2c-TZVPPall on C and H, and the energies' basis on other atoms.", "energies": "Single points on those structures, each with a search for lower electronic states, in x2c-TZVPPall (quadruple zeta from K on) with added diffuse functions, and with no counterpoise correction. Open shells are unrestricted, and so is a singlet where that lowers it. Each species has the spin that is lowest in ωB97M-V, which is the main method. ωB97M(2) is a double hybrid.", "CCSD(T)": "On restricted Hartree–Fock orbitals, in x2c-TZVPPall, plus MP2's change on going to x2c-QZVPPall with added diffuse functions. Hf to Hg instead have cc-pwCVTZ-PP and cc-pwCVQZ-PP, with core potentials. The valence is correlated, with any shells just under it, and the rest is frozen. It isn't extrapolated to a complete basis.", "thermal_terms": "An ideal gas at 1 bar, of rigid rotors with PBE0-D3(BJ)'s unscaled harmonic vibrations. The entropy of modes under about 100 cm⁻¹ is damped by Grimme's formula. Only one conformer counts, so entropies and free energies of floppy molecules are rough. All the methods share these terms, and the spin–orbit shift.", "charges_and_bond_orders": "Intrinsic charges and spin populations come from the DFT code's own form of intrinsic atomic orbitals, and bond orders are Wiberg–Mayer indices in similar orbitals.", "spin_orbit_coupling": "Only degenerate radicals' first-order lowering is counted, from their PBE0 orbitals, or for a free atom from the DFT code's built-in PBE atom."}, "check_against_measurements": "Bonds like this one missed the check: ωB97M-V puts the first bonds of ZnEt2, CdMe2 and HgMe2 15 to 26% over their measured values, and CCSD(T) is high too. On 36 measured main-group bond enthalpies (nearly all to H, halogens or alkyls, and none of them to Ga or In), ωB97M-V is off by a mean of 10 kJ/mol (3.1%), and passes the marks that were set beforehand.", "check_of_the_search": "Of 139 random reactions that were searched again, with 2.5 times the effort and other random starts, 0 of 263 species and 2 of 32 saddles came out over 4 kJ/mol lower. The largest fall in a barrier was 41 kJ/mol (13%). The reaction enthalpies moved by a mean of 0.1 kJ/mol (0.04%). That leaves out 1 whose repeat hadn't ended.", "products_less_reactants": {"enthalpy_at_298_K_kJ_per_mol": {"ωB97M-V": 248.1, "PBE0-D3(BJ)": 231.0, "r²SCAN-D4": 221.0, "ωB97M(2)": 259.0, "CCSD(T)": 268.3}, "agreement": "The 5 values agree on its sign. They span 47 kJ/mol, or 19% of ωB97M-V's.", "its_parts_kJ_per_mol": {"ωB97M-V electronic energy": 260.2, "spin–orbit shift": 0.0, "PBE0-D3(BJ) zero-point energy": -14.8, "heating to 298 K": 2.8}, "PBE0-D3(BJ)_entropy_at_298_K_J_per_mol_K": 188, "ωB97M-V_Gibbs_energy_at_1_bar_kJ_per_mol": {"298 K": 192, "500 K": 152, "700 K": 112}, "D3(BJ)_dispersion's_part_of_PBE0's_value_kJ_per_mol": 8.8}, "the_broken_bond_in_PBE0-D3(BJ)": {"ligand": "iPr", "distances_Å": {"Zn–C": 1.955}, "bond_order": 0.52, "relaxed_force_constant_N_per_m": 205, "ligand's_intrinsic_charge_e": -0.56, "ligand's_Bader_charge_e": -0.39, "electronic_energy_to_part_the_unrelaxed_fragments_kJ_per_mol": 290, "their_relaxation_afterwards_kJ_per_mol": {"the rest": -7, "the ligand": -40}}, "ceilings_on_the_rate": {"method": "A rough ceiling, as no path was searched: the equilibrium constant, times the rate at which the two products would rejoin if every collision of hard spheres 5 Å across did so, and at most kT/h. A barrier to rejoining, a change of spin or the need to line up makes the real rate lower, perhaps by powers of ten. It's the forward rate alone, in the high-pressure limit, so a small molecule at a reactor's pressure can be far slower, and a surface far faster. The rates aren't checked against measurements, and an error of 10 kJ/mol changes one 8-fold at 300 °C. The methods share their entropies, whose error can be tenfold too, and isn't in the spread.", "200 °C": {"log10_of_the_rate_per_s": {"ωB97M-V": -7.5, "PBE0-D3(BJ)": -5.6, "r²SCAN-D4": -4.5, "ωB97M(2)": -8.7, "CCSD(T)": -9.7}, "spread_across_methods_in_powers_of_ten": 5.2, "in_ωB97M-V": {"set_by": "the products' parting", "ΔH_kJ_per_mol": 247, "log10_of_the_prefactor_of_exp(−ΔH/RT)_per_s": 19.8}}, "300 °C": {"log10_of_the_rate_per_s": {"ωB97M-V": -2.7, "PBE0-D3(BJ)": -1.2, "r²SCAN-D4": -0.2, "ωB97M(2)": -3.7, "CCSD(T)": -4.6}, "spread_across_methods_in_powers_of_ten": 4.3, "in_ωB97M-V": {"set_by": "the products' parting", "ΔH_kJ_per_mol": 246, "log10_of_the_prefactor_of_exp(−ΔH/RT)_per_s": 19.7}}, "400 °C": {"log10_of_the_rate_per_s": {"ωB97M-V": 0.7, "PBE0-D3(BJ)": 2.0, "r²SCAN-D4": 2.8, "ωB97M(2)": -0.2, "CCSD(T)": -0.9}, "spread_across_methods_in_powers_of_ten": 3.7, "in_ωB97M-V": {"set_by": "the products' parting", "ΔH_kJ_per_mol": 245, "log10_of_the_prefactor_of_exp(−ΔH/RT)_per_s": 19.7}}}, "species": [{"species": "Zn(iPr)2", "name": "diisopropylzinc", "formula": "C6H14Zn", "spin": "singlet", "starts_relaxed": {"by the learned potential": 32, "by DFT, until clearly higher": 3}, "in_PBE0-D3(BJ)": {"bonds_to_the_centre": [{"ligand": "iPr", "count": 2, "distances_Å": {"Zn–C": 1.955}, "bond_order": 0.52, "relaxed_force_constant_N_per_m": 205, "ligand's_intrinsic_charge_e": -0.56}], "angles_degrees": {"C–Zn–C": [180]}, "centre's_charge_e": {"intrinsic": 1.12, "Bader": 0.79}, "dipole_moment_D": 0.3, "highest_filled_level_eV": -6.17, "orbital_gap_eV": 5.81, "zero_point_energy_kJ_per_mol": 485.9, "entropy_at_298_K_J_per_mol_K": 429, "strongest_harmonic_infrared_bands_[cm⁻¹,km/mol]": [[553, 29], [3002, 271], [3011, 36], [3067, 134], [3098, 134]], "atoms_Å": "Zn 0.000 0.000 0.000; C -1.048 1.700 -2.101; C -1.489 0.937 -0.854; C -2.650 0.000 -1.178; H -1.888 2.248 -2.547; H -0.666 1.027 -2.874; H -0.263 2.430 -1.889; H -1.843 1.670 -0.119; H -2.361 -0.771 -1.899; H -3.489 0.550 -1.626; H -3.035 -0.511 -0.293; C 2.189 -1.896 -0.121; C 1.487 -0.946 0.846; C 1.055 -1.684 2.111; H 3.040 -2.395 0.362; H 2.574 -1.384 -1.006; H 1.518 -2.687 -0.469; H 2.207 -0.171 1.138; H 0.319 -2.463 1.893; H 0.611 -1.017 2.854; H 1.908 -2.182 2.589"}}, {"species": "Zn(iPr)", "name": "isopropylzinc", "formula": "C3H7Zn", "spin": "doublet", "⟨S²⟩_in_ωB97M-V": 0.76, "starts_relaxed": {"by the learned potential": 16, "by DFT, until clearly higher": 1}, "in_PBE0-D3(BJ)": {"bonds_to_the_centre": [{"ligand": "iPr", "count": 1, "distances_Å": {"Zn–C": 2.086}, "bond_order": 0.56, "relaxed_force_constant_N_per_m": 73, "ligand's_intrinsic_charge_e": -0.46}], "centre's_charge_e": {"intrinsic": 0.46, "Bader": 0.25}, "centre's_intrinsic_spin_population": 0.45, "dipole_moment_D": 0.8, "highest_filled_level_eV": -4.88, "orbital_gap_eV": 2.85, "zero_point_energy_kJ_per_mol": 240.0, "entropy_at_298_K_J_per_mol_K": 331, "strongest_harmonic_infrared_bands_[cm⁻¹,km/mol]": [[1122, 100], [1486, 11], [3000, 110], [3072, 46], [3110, 55]], "atoms_Å": "Zn 0.000 0.000 0.000; C -0.611 2.311 -1.747; C -0.147 0.877 -1.887; C 1.171 0.739 -2.617; H 0.111 2.918 -1.193; H -0.725 2.779 -2.734; H -1.573 2.392 -1.237; H -0.920 0.263 -2.359; H 1.482 -0.302 -2.727; H 1.100 1.167 -3.626; H 1.976 1.273 -2.105"}}, {"species": "iPr", "name": "isopropyl radical", "formula": "C3H7", "smiles": "C[CH]C", "spin": "doublet", "⟨S²⟩_in_ωB97M-V": 0.754}], "run_times": ["search over shapes, conformers and spins, with the learned potential OrbMol-v2, 3 runs (10 to 21 atoms): 12 to 79 s each on 4 vCPUs (AMD EPYC, Intel Xeon).", "PBE0-D3(BJ) relaxations and vibrations, in the DFT code (21 atoms): 136 s on 8 vCPUs (AMD EPYC).", "single points in four functionals, with PBE0's charges and bond orders, in the DFT code (21 atoms): 87 s on 8 vCPUs (AMD EPYC).", "PBE0-D3(BJ) relaxations and vibrations, in the DFT code, 2 runs (10 to 11 atoms): 15 to 96 s each on 4 vCPUs (AMD EPYC).", "single points in four functionals, with PBE0's charges and bond orders, in the DFT code, 2 runs (10 to 11 atoms): 28 to 61 s each on 4 vCPUs (AMD EPYC).", "CCSD(T) in a triple-zeta basis, and MP2 in a quadruple-zeta one, in the DFT code, 2 runs (11 to 21 atoms): 179 to 655 s each on 16 vCPUs (AMD EPYC).", "CCSD(T) in a triple-zeta basis, and MP2 in a quadruple-zeta one, in the DFT code (10 atoms): 24 s on 8 vCPUs (AMD EPYC).", "PBE0-D3(BJ) single points of the two unrelaxed fragments, in the DFT code (11 atoms): 8 s on 4 vCPUs (AMD EPYC)."]}